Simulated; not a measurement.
{"material": "amorphous Sn₅₅Al₃₈Ge₇ oxide", "family": "amorphous oxide semiconductors", "design": {"base": "Sn", "second": "Al", "second_percent": 38, "third": "Ge", "third_percent": 7, "fourth": null, "fourth_percent": 0}, "nominal_atomic_percent": {"Al": 13.52, "Ge": 2.49, "O": 64.41, "Sn": 19.57}, "method": "One cell of this glass, which learned potentials quenched from the melt and DFT then relaxed. One cell's values scatter about the glass's. Springs kept the hot anions from pairing. So fast a quench leaves more disorder than a real glass has, and the composition may really crystallise or unmix. VASP then calculated the cells in r²SCAN+rVV10 at one k-point, without spin. A cell counts as relaxed if no force is over 0.15 eV/Å. A learned potential proposes how the ions follow a strain or a field, and directions in which it slides are pinned. That can leave one cell's modulus a fifth too high. The moduli are Voigt's averages, an upper bound. Neighbours are counted within 1.32 times the cation's usual distance to its three nearest anions, and their means are over the cations. The mean bond length averages each kind of bond's median. The formation energy is from the elements' crystals and molecules, whose runs had their own cutoff and k-meshes, with no correction. The electrons' responses are plain r²SCAN's. The spectrum is of independent electrons on a finer mesh, with the empty bands raised by HSE06's shift. Tauc's line is fitted where α is 30,000 to 200,000 per cm, and no gap is given where it ends well below the cells' lowest transitions. The index is at 633 nm, from ε∞ in a finite field, with that spectrum's dispersion.", "check_against_measurements": {"summary": "Against measurements on dense films and bulk glasses of oxides and oxynitrides, this method's mean error, and its root-mean-square error in a change, were: density 1% low and 5% (45 cases); Young's modulus 18% low and 21% (29 cases); index 1% high and 3% (34 cases); dielectric constant κ 3% low and 37% (76 cases); Tauc gap 13% low and 23% (31 cases, and 1 with no value). Over amorphous materials of all sorts, they were 1% high and 2% for 50 bond lengths, and 1% high and 13% for 53 coordination numbers. No formation energy or thermal conductivity was compared.", "properties": {"density": {"bar": "met", "least_change_taken_as_resolved": "12%"}, "Young's modulus": {"bar": "missed, with an error in a change of 21% (23% among films), against a bar of 11% and 64% for predicting no change", "least_change_taken_as_resolved": "26%"}, "refractive index": {"bar": "missed, with an error in a change of 4.1% among films, against a bar of 3.5% and 19% for predicting no change", "least_change_taken_as_resolved": "7%"}, "dielectric constant κ": {"bar": "missed, with an error in a change of 37% (45% among films), against a bar of 15% and 90% for predicting no change", "least_change_taken_as_resolved": "57%"}, "mean bond length": {"bar": "missed, with an error in a change of 2.7% among films, against a bar of 2% and 22% for predicting no change", "least_change_taken_as_resolved": "4%"}, "mean coordination number": {"bar": "missed, with an error in a change of 13% (15% among films), against a bar of 10% and 69% for predicting no change", "least_change_taken_as_resolved": "17%"}}}, "atoms_in_the_cell": {"Al": 14, "Ge": 3, "O": 67, "Sn": 20}, "density_g_per_cm3": 5.5, "youngs_modulus_gpa": 133.94, "mean_coordination": 5.459, "mean_bond_length_angstrom": 1.97, "formation_energy_ev_per_atom": -2.222, "static_dielectric_constant": 12.838, "refractive_index": 1.946, "tauc_gap_ev": 2.809, "bulk_modulus_gpa": 117.543, "shear_modulus_gpa": 51.119, "electronic_dielectric_constant": 3.645, "hse06_gap_between_levels_at_gamma_ev": 2.522, "failures": [], "structure_from_the_learned_potential": {"cubic_cell_side_angstrom": 10.698, "positions_angstrom": {"Al": [[10.667, 1.872, 6.203], [9.6, 5.977, 3.101], [5.456, 0.363, 1.792], [1.521, 4.679, 4.355], [0.271, 8.196, 2.405], [9.092, 0.622, 8.754], [6.726, 9.573, 3.817], [2.236, 4.827, 9.972], [9.676, 4.563, 5.737], [0.138, 7.384, 5.661], [4.111, 9.894, 8.694], [5.9, 1.138, 9.309], [0.089, 6.251, 10.672], [5.463, 3.175, 2.49]], "Ge": [[3.773, 3.04, 8.558], [3.447, 5.96, 2.226], [1.053, 10.427, 4.791]], "O": [[6.375, 4.886, 6.489], [9.255, 2.843, 5.452], [1.173, 0.562, 6.574], [9.036, 2.262, 2.517], [3.725, 7.721, 1.884], [1.302, 8.734, 0.911], [5.483, 2.814, 8.802], [6.767, 2.101, 6.195], [2.682, 0.412, 4.439], [8.731, 3.599, 10.355], [10.425, 9.569, 8.931], [5.547, 6.756, 4.937], [6.592, 3.665, 1.05], [9.313, 7.371, 6.665], [3.501, 2.223, 7.087], [10.416, 7.373, 3.921], [3.433, 9.654, 7.034], [9.282, 6.592, 9.804], [1.138, 3.109, 5.718], [8.559, 10.182, 7.456], [1.224, 9.501, 3.24], [1.295, 4.415, 8.27], [10.612, 1.043, 4.456], [6.744, 9.58, 1.983], [4.177, 6.88, 7.362], [6.072, 9.255, 5.631], [4.1, 0.797, 9.559], [2.848, 3.093, 10.081], [3.149, 4.834, 5.51], [4.663, 2.813, 4.387], [7.599, 1.681, 8.688], [5.066, 10.308, 3.472], [0.511, 4.482, 10.633], [3.663, 4.877, 8.609], [0.54, 5.553, 5.717], [8.641, 5.587, 4.735], [8.21, 6.299, 1.878], [0.35, 9.165, 5.795], [2.099, 5.933, 3.253], [10.527, 4.411, 3.501], [9.638, 9.182, 1.586], [3.317, 5.655, 0.5], [7.939, 9.115, 9.948], [3.069, 8.21, 4.557], [10.686, 6.583, 1.653], [4.331, 1.98, 1.663], [6.744, 5.048, 9.073], [4.631, 8.309, 9.61], [1.075, 1.134, 1.697], [1.593, 6.637, 9.76], [3.731, 10.252, 1.222], [7.677, 0.228, 4.638], [6.98, 7.557, 7.588], [7.756, 8.166, 3.997], [1.329, 0.824, 9.928], [5.767, 10.479, 8.146], [9.286, 0.88, 10.542], [6.766, 3.895, 3.746], [6.4, 0.823, 0.244], [1.428, 7.462, 7.044], [4.719, 4.913, 2.802], [10.147, 1.905, 7.993], [6.467, 6.899, 0.084], [2.466, 9.346, 9.29], [9.056, 4.387, 7.5], [2.104, 3.166, 3.428], [6.597, 1.625, 2.583]], "Sn": [[7.508, 7.029, 5.578], [2.855, 1.311, 0.446], [2.938, 2.277, 5.179], [2.376, 5.72, 7.162], [7.711, 2.211, 4.247], [5.637, 6.718, 8.836], [7.57, 5.224, 0.237], [6.917, 0.123, 6.563], [7.126, 3.501, 7.708], [4.393, 8.247, 5.93], [5.211, 4.734, 4.869], [1.38, 9.505, 7.632], [7.833, 8.263, 1.041], [8.812, 8.204, 8.445], [0.28, 2.445, 2.969], [10.269, 3.666, 8.996], [7.885, 2.036, 0.854], [3.298, 9.468, 3.049], [0.165, 10.364, 0.34], [2.903, 7.937, 10.669]]}}, "structure_relaxed_by_dft": {"cubic_cell_side_angstrom": 10.686, "positions_angstrom": {"Al": [[10.65, 1.876, 6.199], [9.583, 5.97, 3.102], [5.449, 0.361, 1.784], [1.517, 4.689, 4.35], [0.261, 8.182, 2.405], [9.101, 0.598, 8.747], [6.723, 9.568, 3.804], [2.254, 4.828, 9.972], [9.677, 4.558, 5.73], [0.13, 7.387, 5.659], [4.114, 9.881, 8.68], [5.902, 1.131, 9.289], [0.097, 6.246, 10.658], [5.445, 3.162, 2.49]], "Ge": [[3.784, 3.043, 8.554], [3.451, 5.962, 2.229], [1.041, 10.418, 4.782]], "O": [[6.354, 4.872, 6.49], [9.232, 2.841, 5.455], [1.176, 0.571, 6.562], [9.023, 2.269, 2.508], [3.727, 7.724, 1.893], [1.293, 8.716, 0.909], [5.496, 2.807, 8.782], [6.755, 2.093, 6.184], [2.672, 0.427, 4.42], [8.743, 3.594, 10.368], [10.404, 9.568, 8.927], [5.531, 6.746, 4.919], [6.565, 3.649, 1.038], [9.292, 7.366, 6.653], [3.496, 2.239, 7.074], [10.402, 7.366, 3.921], [3.436, 9.651, 7.021], [9.285, 6.57, 9.776], [1.123, 3.126, 5.717], [8.549, 10.158, 7.447], [1.207, 9.499, 3.225], [1.314, 4.415, 8.274], [10.594, 1.057, 4.447], [6.732, 9.58, 1.975], [4.158, 6.875, 7.331], [6.08, 9.231, 5.62], [4.1, 0.8, 9.537], [2.862, 3.093, 10.08], [3.145, 4.826, 5.502], [4.661, 2.804, 4.377], [7.605, 1.669, 8.679], [5.055, 10.287, 3.471], [0.533, 4.474, 10.633], [3.681, 4.893, 8.616], [0.548, 5.565, 5.714], [8.632, 5.584, 4.74], [8.197, 6.273, 1.879], [0.334, 9.162, 5.789], [2.097, 5.944, 3.254], [10.508, 4.41, 3.51], [9.616, 9.16, 1.585], [3.327, 5.647, 0.507], [7.926, 9.086, 9.945], [3.034, 8.223, 4.562], [10.669, 6.569, 1.653], [4.318, 1.963, 1.667], [6.766, 5.031, 9.055], [4.626, 8.286, 9.582], [1.075, 1.14, 1.694], [1.609, 6.632, 9.76], [3.722, 10.228, 1.203], [7.683, 0.22, 4.625], [6.954, 7.534, 7.589], [7.732, 8.14, 3.959], [1.316, 0.837, 9.909], [5.767, 10.457, 8.132], [9.272, 0.867, 10.538], [6.761, 3.891, 3.736], [6.39, 0.82, 0.238], [1.404, 7.465, 7.062], [4.717, 4.903, 2.797], [10.142, 1.895, 7.984], [6.442, 6.874, 0.089], [2.467, 9.346, 9.282], [9.073, 4.379, 7.498], [2.096, 3.173, 3.427], [6.584, 1.618, 2.582]], "Sn": [[7.489, 7.027, 5.565], [2.85, 1.305, 0.434], [2.93, 2.292, 5.171], [2.366, 5.724, 7.153], [7.7, 2.206, 4.24], [5.606, 6.668, 8.819], [7.551, 5.203, 0.246], [6.918, 0.117, 6.549], [7.142, 3.491, 7.692], [4.387, 8.243, 5.91], [5.21, 4.725, 4.858], [1.379, 9.508, 7.625], [7.811, 8.242, 1.053], [8.791, 8.176, 8.439], [0.277, 2.45, 2.958], [10.278, 3.649, 8.998], [7.875, 2.029, 0.848], [3.279, 9.475, 3.044], [0.163, 10.354, 0.35], [2.91, 7.946, 10.666]]}}, "run_times": ["melt and quench on the learned potential PET-MAD-S 1.6 (with VASP's single points, to correct its pressure), 6 runs (101 to 104 atoms): 2,499 to 4,448 s each on 16 vCPUs (AMD EPYC, Intel Xeon).", "r²SCAN+rVV10 relaxation in VASP, 6 runs (101 to 104 atoms): 526 to 1,012 s each on 16 vCPUs (AMD EPYC, Intel Xeon).", "r²SCAN response to a field in VASP, 4 runs (101 to 104 atoms): 1,875 to 2,525 s each on 16 vCPUs (AMD EPYC).", "r²SCAN+rVV10 force constants in VASP, 4 runs (101 to 104 atoms): 1,171 to 1,343 s each on 16 vCPUs (AMD EPYC, Intel Xeon).", "r²SCAN+rVV10 elastic constants in VASP, 6 runs (101 to 104 atoms): 1,706 to 3,815 s each on 16 vCPUs (AMD EPYC, Intel Xeon).", "HSE06 levels in VASP, 4 runs (101 to 104 atoms): 235 to 419 s each on 16 vCPUs (AMD EPYC).", "r²SCAN optical spectrum in VASP, 4 runs (101 to 104 atoms): 1,195 to 1,978 s each on 16 vCPUs (AMD EPYC, Intel Xeon)."]}